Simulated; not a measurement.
{"formula": "NaHfO(AsO4)", "space_group": "C2/c", "property": "orbital make-up of the electronic states", "method": {"name": "r²SCAN, with Löwdin's projections of the states", "program": "our DFT code", "known_error": "In our tests on 61 crystals, our DFT code and VASP agreed within 0.05 eV on a centre and 1 point on a share nine times in ten, but another choice of orbitals often changes a share by 10 to 60% of itself, and typically moves a centre by 0.1 eV, or by 0.3 for an early metal's d and 0.7 for a metal's p."}, "notes": ["Our DFT code projects the states on free atoms' orbitals, made orthogonal by Löwdin's method, and our own script averages over energy, so counts and shares are approximate.", "A shell's centre is the mean energy of the middle 80% of its filled states, over all its element's atoms, and its marks are the means around their 10% and 90% points. Its count includes its share of the bonds, so a formally empty shell has one too.", "What a shell has below the lowest energy that is counted, as in the 2s bands of N, O and F, is left out, so its count can be short.", "Energies are from the valence-band top, and states are counted down to −12 eV, or −17 for As 4s. A shell may have gaps between its marks, so its centre is a mean and needn't be a level. Weight in a distant band can pull a mark far out, and the centre too.", "The shares of the highest filled and the lowest empty state are means over any states that are degenerate with them. Those within 0.3 eV can differ, since a flatter band nearby can outweigh that state.", "These states are calculated without spin–orbit coupling, which would split Hf 5d.", "The remaining notes are on the crystal's structure and ground state.", "The gap in r²SCAN is typically 20 to 30% too narrow, by our tests."], "caution": "Some of these results are doubtful; see the notes after them.", "structure": {"cell": {"a": 6.979, "b": 8.991, "c": 7.497, "beta": 114.52}, "sites": [["Na", "4e", 0, 0.3248, 0.25], ["Hf", "4a", 0, 0, 0], ["As", "4e", 0, 0.6771, 0.25], ["O", "4e", 0, 0.0752, 0.25], ["O", "8f", 0.0991, 0.2161, 0.6228], ["O", "8f", 0.1818, 0.4375, 0.9094]], "relaxed_in": "r²SCAN", "starting_structure": "a calculated one from the Alexandria database"}, "values": {"filled_shells": {"Hf 5d": {"electrons_per_atom": 1.7, "centre_eV": -3.19, "lower_mark_eV": -6.2, "upper_mark_eV": -0.9}, "As 4s": {"electrons_per_atom": 0.5, "centre_eV": -8.9, "lower_mark_eV": -9.3, "upper_mark_eV": -8.5}, "As 4p": {"electrons_per_atom": 1.2, "centre_eV": -5.36, "lower_mark_eV": -5.9, "upper_mark_eV": -3.6}, "O 2p": {"electrons_per_atom": 5.0, "centre_eV": -2.6, "lower_mark_eV": -5.9, "upper_mark_eV": -0.6}}, "shares_within_0.3_eV_of_the_valence_band_top_percent": {"O 2p": 94, "Hf 5d": 1, "the rest": 5}, "shares_within_0.3_eV_of_the_conduction_band_bottom_percent": {"As 4s": 22, "Hf 5d": 19, "O 2p": 16, "As 4p": 1, "the rest": 43}, "shares_of_the_highest_filled_state_percent": {"O 2p": 95, "the rest": 5}, "shares_of_the_lowest_empty_state_percent": {"As 4s": 21, "Hf 5d": 18, "O 2p": 14, "the rest": 47}}, "ground_state": {"method": "r²SCAN", "program": "our DFT code", "energy_above_hull_meV_per_atom": 0, "magnetic_order": "none"}, "notes_on_the_results": {"notes": ["The rest of the states lies in shells that aren't named, such as most elements' outer s, or in no orbital, as between the atoms. At the conduction-band bottom it is so large that the named shells are a poor description. Most metals' empty p shells aren't projected on, so their neighbours' counts and shares take in part of that weight."]}, "run_times": {"this_property": ["Our DFT code, r²SCAN single point with density of states (16 atoms, 100 k-points, 968-point k-mesh for the density of states): 37 s on 16 vCPUs (Intel Xeon)."]}}